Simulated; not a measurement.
{"material": "amorphous Sn₈Te₈₅S₇", "nominal_atomic_percent": {"S": 7.0, "Sn": 8.0, "Te": 85.0}, "how_its_cells_were_made": "A learned potential (a NEP) cooled 6 melts of about 100 atoms (starting temperature 1200 K) at 0.7 to 2.1 K/ps, under 0.3 GPa, and another, PET-MAD, annealed them. VASP, in r²SCAN+rVV10 without spin, then relaxed each glass's atoms and volume at 0 K. The melts were cooled under a load, which was chosen to bring six trial glasses near their measured densities. So fast a quench leaves more disorder than a real glass has, and the composition may really crystallise or unmix.", "cell": "Number 5 of 6. One cell's values scatter about the glass's.", "atoms_in_the_cell": {"S": 7, "Sn": 8, "Te": 85}, "structure": {"method": "A learned potential's quench, last relaxed in r²SCAN+rVV10 by our DFT code.", "cubic_cell_side_angstrom": 15.152, "positions_angstrom": {"S": [[0.2, 9.93, 5.35], [11.72, 5.15, 13.57], [13.11, 4.23, 5.32], [0.97, 6.16, 3.89], [0.05, 3.03, 8.01], [14.59, 6.64, 7.11], [11.94, 4.1, 8.72]], "Sn": [[14.59, 8.02, 4.04], [13.54, 2.83, 2.83], [12.8, 2.23, 7.05], [0.53, 4.65, 5.9], [1.38, 0.8, 8.16], [0.83, 8.15, 8.72], [14.05, 4.0, 10.22], [12.07, 5.98, 6.96]], "Te": [[3.29, 8.73, 2.17], [2.25, 12.5, 10.45], [3.89, 2.47, 7.45], [7.38, 11.29, 6.28], [7.59, 4.47, 11.95], [11.48, 10.08, 5.99], [11.51, 12.02, 8.3], [6.68, 13.47, 0.34], [6.15, 14.15, 11.0], [13.85, 6.6, 0.5], [13.08, 1.55, 0.07], [10.61, 2.15, 3.1], [2.97, 13.58, 5.67], [6.57, 1.84, 2.15], [9.67, 4.83, 14.83], [0.76, 3.6, 13.61], [0.82, 4.86, 0.97], [0.67, 12.43, 7.85], [1.5, 2.26, 4.48], [3.7, 0.62, 13.94], [4.61, 2.7, 10.41], [2.13, 9.92, 13.45], [2.19, 1.42, 10.93], [9.49, 2.08, 6.14], [5.47, 8.38, 4.04], [10.58, 10.67, 12.17], [6.89, 4.69, 1.96], [6.94, 14.25, 7.0], [11.57, 10.34, 1.42], [13.9, 7.2, 10.88], [8.46, 13.97, 13.44], [10.61, 4.83, 2.31], [14.51, 10.4, 13.15], [4.42, 5.81, 14.05], [5.28, 14.68, 4.57], [6.96, 8.37, 12.46], [3.27, 9.64, 10.6], [10.24, 8.09, 0.38], [9.98, 6.58, 10.57], [5.32, 2.39, 4.91], [5.01, 11.38, 4.64], [5.32, 3.02, 13.21], [7.77, 8.03, 2.31], [6.56, 11.13, 11.65], [8.83, 13.98, 2.37], [13.55, 11.49, 4.71], [10.73, 14.51, 6.88], [6.43, 7.59, 8.37], [2.17, 5.75, 9.89], [11.27, 8.21, 8.7], [12.89, 1.43, 11.43], [3.31, 5.29, 6.99], [14.46, 12.89, 11.81], [9.14, 5.35, 6.18], [1.12, 13.22, 3.12], [3.16, 12.56, 13.36], [11.73, 7.61, 12.98], [5.09, 8.78, 14.61], [8.06, 8.28, 6.07], [11.44, 14.12, 4.14], [9.6, 2.44, 11.75], [9.26, 11.28, 2.81], [12.38, 14.1, 1.03], [14.05, 10.65, 8.93], [11.84, 7.6, 4.4], [7.1, 10.48, 0.95], [14.78, 9.01, 1.41], [7.92, 1.74, 8.5], [4.78, 7.02, 11.01], [9.32, 1.38, 14.27], [14.78, 12.89, 0.65], [0.99, 6.63, 12.47], [2.74, 8.27, 6.41], [3.11, 11.57, 1.92], [8.17, 5.03, 8.77], [8.62, 14.16, 9.53], [4.2, 5.26, 1.62], [0.69, 1.0, 14.78], [13.92, 14.95, 9.47], [3.93, 1.29, 1.47], [4.6, 13.66, 8.64], [4.57, 9.77, 7.92], [14.43, 0.56, 4.49], [11.73, 13.08, 12.61], [8.78, 11.0, 9.95]]}}, "density": {"method": "The volume that VASP's r²SCAN+rVV10 gave after the learned potential's quench.", "known_error": "It was about 4% under the measured density in 32 chalcogenide glasses and films.", "g_per_cm3": 5.74}, "thermal_conductivity": {"method": "Calculated by the harmonic theory of Allen and Feldman, in r²SCAN+rVV10 without spin, by our plane-wave PAW DFT code. That relaxed the cell's atoms again at its volume, to 0.003 eV/Å, and found its force constants by perturbation theory, at 300 eV and Γ. They were interpolated to 4×4×4 wavevectors. The long-ranged forces of the Born charges are left out in this cell, where the filled and empty levels at that k-point, which may be a defect's, lie within 0.5 eV, and the levels there are smeared by 0.05 eV. A mode's diffusivity sums its couplings to the others by the heat flux, and we gave that sum's delta function a Gaussian's standard deviation of 0.26 meV, which is four spacings of the lower half of the modes. The modes have Bose–Einstein statistics, and the structure is frozen at every temperature. Anharmonicity, the long free paths of sound waves, any electrons' heat and a film's interfaces are left out.", "known_error": "It usually reads low, and it failed its check on changes. For about 35 chalcogenide glasses and films at room temperature, it gave a median of about 0.75 of the measured value, and 0.6 to 1.15 for eight in ten. Most bulk selenides read about 0.7, as did Ge₂Sb₂Te₅, the best-measured film, while one laboratory's films and two Te-rich glasses mostly read high. It followed the changes among bulk Ge–Ga–Se glasses, but among like tellurides it did worse than assuming none. Other temperatures are unchecked, and many such glasses soften or crystallise below 600 K.", "cautions": ["Some of these results are doubtful; see the notes after them."], "at_300_k_w_per_m_k": 0.163, "along_x_y_and_z_at_300_k_w_per_m_k": [0.153, 0.175, 0.161], "by_temperature_w_per_m_k": {"100 K": 0.154, "150 K": 0.16, "200 K": 0.162, "250 K": 0.163, "300 K": 0.163, "400 K": 0.164, "500 K": 0.164, "600 K": 0.164}, "notes_on_the_results": {"cautions": ["In this cell, some interpolated modes away from Γ are imaginary, and are left out."]}}, "notes_on_the_results": {"remarks": ["2 of the 6 melts showed Bragg peaks at first, and ended amorphous only when cooled again, faster."]}, "run_times": ["r²SCAN+rVV10 relaxation, perturbation theory and Allen–Feldman sums in our DFT code (100 atoms): 3,404 s on 16 vCPUs (AMD EPYC)."]}